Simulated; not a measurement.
{"formula": "Mg3Sb2", "space_group": "P-3m1", "property": "point defect", "of": {"defect": "N on Sb's site"}, "method": {"name": "DD-RSH-CAM supercell at one k-point, with the atoms held where r²SCAN+rVV10 left them after a search in PBEsol, and corrected for its size", "program": "VASP 6.6.1, with our DFT code for the band gap and the permittivities, and pydefect 0.10.1 for the correction", "known_error": "This sort of defect wasn't checked systematically, but donors' levels deeper than 0.1 eV were 0.4 eV from measured ones on average, and anion vacancies' 0.2 eV."}, "notes": ["Charges from +2 to −2 were calculated, in a supercell of 50 atoms whose images lie 10.7 Å apart. There, at one mean-value k-point, away from Γ, VASP relaxed 16 defect structures with PBEsol, and then, with r²SCAN+rVV10, the best at each charge that the defect held. A relaxation stops, often at its first step in the second functional, once it is predicted to gain under 4 meV more in the first or 8 meV in the second, and that gain is counted. One that runs out of steps may have up to 50 meV left. The size correction (after Kumagai and Oba) uses a static permittivity of 25 to 27 by axis.", "An electron that might trap itself beside it wasn't sought. Only the nearest neighbours are listed, so longer bonds may be left out.", "The remaining notes are on the crystal's structure and ground state.", "A real form can lie above another if it is made at high pressure or temperature. DFT can also misrank two forms, as r²SCAN puts rutile above anatase, and hcp Co above bcc.", "Without spin–orbit coupling, a narrow gap in r²SCAN+rVV10 of a compound of Sb, Te, Hg or Tl can be too wide as well as too narrow.", "With spin–orbit coupling a gap in r²SCAN+rVV10 is usually too narrow, so it needn't be nearer the real one than the gap without."], "caution": "The crystal's structure or ground state is in some doubt; see the notes after the results.", "structure": {"cell": {"a": 4.554, "c": 7.216}, "sites": [["Mg", "1a", 0, 0, 0], ["Mg", "2d", "1/3", "2/3", 0.3666], ["Sb", "2d", "1/3", "2/3", 0.7721]], "relaxed_in": "r²SCAN+rVV10", "starting_structure": "a measured one from the Crystallography Open Database"}, "values": {"host_band_gap_eV": 0.62, "stable_charges": [0], "transition_levels": []}, "ground_state": {"method": "r²SCAN+rVV10", "program": "our DFT code", "energy_above_hull_meV_per_atom": 7, "magnetic_order": "none"}, "notes_on_the_results": {"notes": ["VASP then ran DD-RSH-CAM on one of the defect's structures and on the perfect cell, with the atoms held. Those are the states that were stable in r²SCAN or might become so, and the hybrid hasn't tested any other charge. The valence-band top is the perfect cell's highest level, moved by r²SCAN's step from its k-point to the true top, and the gap of 0.6 eV is DD-RSH-CAM's by our DFT code. These values leave out spin–orbit coupling, which narrows the ground state's gap by 0.12 eV. DD-RSH-CAM's share of exact exchange falls from 100% at short range to 9% at long range, which is the inverse of the crystal's electronic permittivity, and is half way between at 0.4 Å.", "The defect is neutral at every Fermi level, with no level found in the gap. No positive state was found to be stable in the gap. No negative state was found to be stable in the gap.", "Counting from the valence-band top, the study from r²SCAN+rVV10's energies, in HSE06's gap of 0.6 eV, has no level in the gap.", "At a charge of 0, it has 4 Mg at 2.03 Å, where Sb had 7 Mg at 2.81 to 3.10 Å (of which 3 Mg are now 4.08 to 4.14 Å away), and lies 1.1 Å off the site.", "The remaining notes are on the crystal's structure and ground state.", "The crystal lies 7 meV per atom above another structure of this formula, one from the Materials Project in space group Ia-3."]}, "run_times": {"this_property": ["Our DFT code, r²SCAN DFPT permittivity and Born charges with their ground state (5 atoms, 144 k-points, 1,152-point k-mesh for the density and further k-points of its own for the field's response): 1.8 min on 4 vCPUs (AMD EPYC).", "Our DFT code, RPA@r²SCAN dielectric matrix at one q-point with its ground state (5 atoms, 9 k-points, 1,163 empty bands, 150 eV screening cutoff): 12 s on 16 vCPUs (AMD EPYC).", "Our DFT code, DD-RSH-CAM single point (5 atoms, 144 k-points): 24 s on 16 vCPUs (AMD EPYC).", "Our DFT code, DD-RSH-CAM's screened stand-in single point with band energies (5 atoms, 144 k-points, bands at 2 k-points): 30 s on 16 vCPUs (AMD EPYC).", "Our DFT code, r²SCAN single point, 2 runs (5 atoms): 3 s (100 k-points) and 4 s (320 k-points) on 4 vCPUs (AMD EPYC).", "Our DFT code, r²SCAN single point with band energies, 4 runs (5 atoms): from 4 s (240 k-points, bands at 12 k-points) to 7 s (240 k-points, bands at 118 k-points) on 4 vCPUs (AMD EPYC), summing to 23 s.", "Our DFT code, HSE06 single point with band energies (5 atoms, 144 k-points, bands at 2 k-points): 33 s on 16 vCPUs (AMD EPYC).", "Our DFT code, r²SCAN DFPT Γ-point phonons, permittivity and Born charges with their ground state (5 atoms, 144 k-points, 1,152-point k-mesh for the density and further k-points of its own for the field's response): 46 s on 16 vCPUs (AMD EPYC).", "pydefect, finite-size charge corrections, 14 runs: 2 to 3 s each on 4 vCPUs (AMD EPYC), summing to 34 s.", "Its runs, timed or not, include those on the perfect crystal, and the semilocal search for the defect's structures."]}}